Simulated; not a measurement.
{"formula": "YFeSi3", "space_group": "I4mm", "property": "Bader charges", "method": {"name": "r²SCAN, with Bader's analysis of the density", "program": "our DFT code", "known_error": "In our tests on over 100 crystals, our DFT code's and VASP's mean charges of an element differed by 0.01 e in the median, and by about 0.3 e at most, in perchlorates, where our DFT code's match a calculation with all the electrons."}, "notes": ["Sites are numbered by element in the order of the structure's list, and are given only where an element's atoms differ by 0.05 e or more.", "A Bader charge is not an oxidation state: in a salt it's usually smaller, and in an alloy it also counts how the atoms share the space.", "Our own script averages the atoms' charges, and gives any maximum of the density on a bond between two like atoms of a non-metal or metalloid to those atoms.", "Electrons between the atoms, as in an electride, count as an atom's unless the density has a maximum there.", "The remaining notes are on the crystal's structure and ground state.", "r²SCAN puts the magnetic metals Cr, Fe and Co too low in energy beside many of their compounds, so one that has been made can seem unstable, most of all where that element is among its competing phases."], "caution": "The crystal's structure or ground state is in some doubt; see the notes after the results.", "values": {"mean_charges_e": {"Y": 1.7, "Fe": -1.01, "Si": -0.23}, "charges_of_unlike_sites_e": {"Si1": -0.67, "Si2": -0.01}, "mean_basin_volumes_Å3": {"Y": 14.4, "Fe": 14.9, "Si": 16.3}}, "structure": {"cell": {"a": 4.033, "c": 9.622}, "sites": [["Y", "2a", 0, 0, 0], ["Fe", "2a", 0, 0, 0.3416], ["Si", "2a", 0, 0, 0.5689], ["Si", "4b", 0, 0.5, 0.2432]], "relaxed_in": "r²SCAN", "starting_structure": "a calculated one from the Alexandria database"}, "ground_state": {"method": "r²SCAN", "program": "our DFT code", "energy_above_hull_meV_per_atom": 51, "magnetic_order": "none"}, "notes_on_the_results": {"notes": ["The remaining notes are on the crystal's structure and ground state.", "Learned potentials relaxed some other structures of this formula and put them higher, and DFT didn't calculate them, so one may still be lower."]}, "run_times": {"this_property": ["Our DFT code, r²SCAN single point with Bader charges (5 atoms, 1,125 k-points): 18 s on 4 vCPUs (AMD EPYC)."]}}